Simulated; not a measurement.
{"formula": "Hg2MnCl6", "space_group": "C2/m", "property": "altermagnetism and spin splitting", "method": {"name": "r²SCAN+U+rVV10 (U = 1.7 eV on Mn)", "program": "dft", "known_error": "Its classing of a given order agreed with a second analysis for all 137 antiferromagnets in our tests, so it is as sure as the calculated order and structure."}, "notes": ["These values belong to the calculated collinear order, which may well not be the real one, and another order would have others.", "The values leave out spin–orbit coupling.", "The remaining notes are on the crystal's structure and ground state.", "In our tests on five chlorides and bromides, the gap in r²SCAN with a U was up to 1.5 eV too narrow.", "r²SCAN+U+rVV10 can choose the wrong magnetic order, or give one to a crystal that really has none."], "caution": "The crystal's structure or ground state is in some doubt; see the notes after the results.", "structure": {"cell": {"a": 13.329, "b": 3.806, "c": 8.903, "beta": 101.25}, "sites": [["Hg", "4i", 0.3292, 0, 0.6755], ["Mn", "2a", 0, 0, 0], ["Cl", "4i", 0.0271, 0, 0.2918], ["Cl", "4i", 0.3112, 0, 0.3635], ["Cl", "4i", 0.3689, 0, 0.9846]], "relaxed_in": "r²SCAN+U+rVV10 (U = 1.7 eV on Mn)", "starting_structure": "a calculated one from the Alexandria database"}, "values": {"is_altermagnet": false, "largest_spin_moment_within_a_sphere_μB": 4.51}, "ground_state": {"method": "r²SCAN+U+rVV10", "program": "dft", "energy_above_hull_meV_per_atom": 26, "magnetic_order": "antiferromagnetic", "kind_of_order_is_decided_in_this_method": false}, "notes_on_the_results": {"notes": ["In the calculated order, spins are parallel out to 3.81 Å, and opposed in all of the Mn–Mn pairs at 6.93 Å and in none at 7.61 Å. The real crystal's pattern can be another.", "It isn't an altermagnet, since a translation takes one spin's atoms to the other's, which makes the two spins' bands the same at every k-point. None of the orders that were searched is one.", "The remaining notes are on the crystal's structure and ground state.", "The magnetic order is undecided, since the lowest states are too close to rank with confidence.", "The gap depends on the order: in r²SCAN+U+rVV10 and on the same k-points, another state, with a net moment of 5.0 μB per formula unit, has a gap that is 0.08 eV narrower."]}}